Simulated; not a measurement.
{"formula": "ScTaFe2", "space_group": "P4/mmm", "property": "altermagnetism and spin splitting", "method": {"name": "r²SCAN", "program": "dft", "known_error": "Its classing of a given order agreed with a second analysis for all 137 antiferromagnets in our tests, so it is as sure as the calculated order and structure."}, "notes": ["In the calculated order, spins are opposed in all of the Fe–Fe pairs at 2.85 Å and in none at 3.07 Å. The real crystal's pattern can be another.", "The values leave out spin–orbit coupling.", "The remaining notes are on the crystal's structure and ground state.", "r²SCAN puts the magnetic metals Cr, Fe and Co too low in energy beside many of their compounds, so one that has been made can seem unstable, most of all where that element is among its competing phases.", "r²SCAN can give a metal moments that are too large, or that the real one lacks, and can choose the wrong order."], "structure": {"cell": {"a": 3.073, "c": 6.199}, "sites": [["Sc", "1a", 0, 0, 0], ["Ta", "1b", 0, 0, 0.5], ["Fe", "2h", 0.5, 0.5, 0.2703]], "relaxed_in": "r²SCAN", "starting_structure": "a calculated one from the Alexandria database"}, "values": {"is_altermagnet": false, "largest_spin_moment_within_a_sphere_μB": 1.0}, "ground_state": {"method": "r²SCAN", "program": "dft", "energy_above_hull_meV_per_atom": 103, "magnetic_order": "antiferromagnetic"}, "notes_on_the_results": {"notes": ["It isn't an altermagnet, since an inversion takes one spin's atoms to the other's, which makes the two spins' bands the same at every k-point. None of the orders that were searched is one."]}}